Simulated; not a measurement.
{"formula": "Ba2CoWO6", "space_group": "Fm-3m", "property": "the electronic and static permittivities, Born charges and optical vibrations at Γ", "method": {"name": "a repeat of the dielectric response, starting from the crystal as relaxed in r²SCAN+U (U = 2.3 eV on Co and 3 eV on W)", "program": "VASP 6.6.1", "run_in": "PBEsol+U", "the_first_calculation_was_run_in": "PBEsol+U", "as_run": ["VASP calculated the response to a field by perturbation theory, and the vibrations at Γ from displacements in PBEsol+U, for the crystal as our DFT code relaxed it, in its magnetic order and averaged over that order's domains."], "by_quantity": ["birefringence: PBEsol+U, of the electrons alone, at long wavelengths, on the crystal relaxed again in that; in size", "electronic permittivity, static permittivity: PBEsol+U, on the crystal relaxed again in that", "refractive index: PBEsol+U, of the electrons alone, at long wavelengths, on the crystal relaxed again in that"], "the_first_calculation_in_general": "Perturbation theory gives the electronic permittivity and Born charges, without dispersion corrections. Where it can't take the ground state's functional, the crystal is relaxed in another. Harmonic vibrations give the ions' part. Against measurements, r²SCAN's electronic permittivity was typically 5% off (HSE06's 2%), at worst 31% high or 66% low, and the top frequency 3%. Across 120 crystals, r²SCAN's static permittivity was typically 4% off below 20, and 21% above. Our DFT code gives the electrons' response and force constants. A repeat uses VASP. Our own scripts take slopes where VASP gives only forces or Berry phases, impose symmetry and sum rules, find the modes, and apply Gonze and Lee's formulas.", "caveats": ["VASP's response to a field is on a fixed k-mesh, and unlike our DFT code's has no test of its own error."]}, "notes": ["VASP calculated the response to a field by perturbation theory, and the vibrations at Γ from displacements in PBEsol+U, for the crystal as our DFT code relaxed it, in its magnetic order and averaged over that order's domains.", "VASP's response to a field is on a fixed k-mesh, and unlike our DFT code's has no test of its own error."], "structure": {"cell": {"a": 8.125}, "sites": [["Ba", "8c", 0.25, 0.25, 0.25], ["Co", "4a", 0, 0, 0], ["W", "4b", 0.5, 0.5, 0.5], ["O", "24e", 0.2627, 0, 0]], "relaxed_in": "r²SCAN+U (U = 2.3 eV on Co and 3 eV on W)", "starting_structure": "a measured one from the Crystallography Open Database"}, "values": {"electronic_permittivity": 5.18, "static_permittivity": 20.6, "refractive_index": 2.276, "birefringence": 0, "lowest_optical_vibration_at_Γ_in_cm⁻¹": 107, "highest_vibration_at_Γ_without_the_longitudinal_shift_in_cm⁻¹": 822, "highest_vibration_at_Γ_with_the_longitudinal_shift_in_cm⁻¹": 822}, "notes_on_the_results": {"notes": ["Electronic permittivity ε∞, with the ions held: 5.18. Well below the gap and above the vibrations, the mean gives a refractive index of 2.276.", "Born charges in e, as means over directions: Ba +2.87, Co +2.69, W +7.08, O −2.59 (principal values −4.07, −1.84 and −1.84).", "Static permittivity, with the ions free and the cell held: 20.6. Of the 15.4 that the ions add to the mean, 5.39 comes from the vibration at 129 cm⁻¹ (kinetic energy 55% Ba, 24% W and 14% O), 4.82 from that at 313 cm⁻¹ (65% O and 34% W) and 3.71 from that at 213 cm⁻¹ (82% Co and 11% O). The polar vibrations' mean frequency, weighted by what each adds and taken over inverse squares, is 183 cm⁻¹.", "Optical vibrations at Γ, without the longitudinal shift, in cm⁻¹: 107 (×3), 117 (×3), 129* (×3), 213* (×3), 260 (×3), 313* (×3), 411 (×3), 591 (×2), 619* (×3), 822. Those marked * are infrared-active. The lowest one's kinetic energy is 100% O, and the highest one's 100% O. With the field that a long polar wave brings, the polar vibrations reach 733 cm⁻¹ at most, so the highest frequency is still the 822 of one that isn't polar."]}, "run_times": {"this_calculation": ["VASP, PBEsol+U DFPT permittivity and Born charges with their ground state (20 atoms, 160 k-points, spin-polarised): 2.8 h on 16 vCPUs (AMD EPYC).", "VASP, PBEsol+U forces in one displaced cell for Γ phonons, 18 runs (20 atoms, 64 k-points, spin-polarised): 4.9 to 13 min each on 16 vCPUs, summing to 2.9 h.", "Together these used 91 vCPU-hours."]}}